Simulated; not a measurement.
{"formula": "CaTaO2N", "space_group": "Pmc2_1", "property": "refractive index and optical absorption", "method": {"name": "r²SCAN by independent particles, moved to HSE06's gap, without excitons, local fields, phonons or spin–orbit coupling", "program": "dft", "known_error": "In our tests on 54 crystals with direct gaps over 1.2 eV, it missed the refractive index measured below the gap by 3% on average, while Abbe numbers were about a quarter too high, and absorption near the edge was often only half the measured."}, "notes": ["The onsets share the error of HSE06's gap. In our tests on 25 oxides of early transition metals to which it gave 2 to 4 eV, HSE06 missed the measured gap, mostly an edge of absorption, by 0.4 eV on average, and was usually too wide.", "The remaining notes are on the crystal's structure and ground state.", "The gap in r²SCAN is typically 20 to 30% too narrow, by our tests."], "caution": "The crystal's structure or ground state is in some doubt; see the notes after the results.", "structure": {"cell": {"a": 7.788, "b": 5.559, "c": 5.667}, "sites": [["Ca", "2a", 0, 0.2352, 0], ["Ca", "2b", 0.5, 0.2565, 0.0825], ["Ta", "4c", 0.2543, 0.2645, 0.5469], ["O", "2a", 0, 0.329, 0.5475], ["O", "2b", 0.5, 0.1531, 0.5026], ["O", "4c", 0.2034, 0.0378, 0.2348], ["N", "4c", 0.2953, 0.4643, 0.8154]], "relaxed_in": "r²SCAN", "starting_structure": "a calculated one from the Materials Project"}, "values": {"refractive_index_at_long_wavelengths": 2.4, "electronic_permittivity": 5.75, "refractive_index_at_589_nm": 2.54, "refractive_index_at_589_nm_by_polarisation": {"along a": 2.27, "along b": 2.53, "along c": 2.8}, "birefringence_at_long_wavelengths": 0.376, "birefringence_at_589_nm": 0.53, "abbe_number": null, "onset_of_direct_absorption_at_1_per_μm_eV": 2.95, "onset_above_band_gap_eV": 0.27, "onset_of_direct_absorption_at_10_per_μm_eV": 3.07, "direct_absorption_at_589_nm_per_μm": 0, "efficiency_of_an_ideal_solar_cell_0.5_μm_thick_by_direct_absorption_percent": 4.9}, "ground_state": {"method": "r²SCAN", "program": "dft", "energy_above_hull_meV_per_atom": 1, "magnetic_order": "none"}, "notes_on_the_results": {"notes": ["Every transition is moved up by 0.68 eV, which makes the least direct gap 2.74 eV, as in HSE06. The band gap in HSE06 is 2.68 eV, and without phonons nothing is absorbed between the two.", "The transition across r²SCAN's least direct gap, at Γ, is forbidden or nearly so: its Kane energy 2|p|²/m is under 0.01 eV. The first transition at that point whose mean Kane energy is 1 eV or more lies 0.26 eV higher.", "Some polarisation reaches 1 per μm at 2.92 eV, and at 3.45 eV all of them do, a spread of 0.52 eV. By axis, it is first reached at 3.45 eV along a, 3.12 eV along b and 2.92 eV along c.", "Up to 10 eV, the mean ε₂, smoothed, has peaks of 6.2 at 5.3 eV and 5.8 at 6.7 eV.", "The mean index rises by 0.1422 from 656 to 486 nm, for an Abbe number of 10.8, which doesn't count, since the crystal absorbs at or near those wavelengths.", "Sunlight (AM1.5G) offers 4.2 mA/cm² above the band gap of 2.68 eV, of which a film 500 nm thick on a mirror, with no reflection at its front, absorbs 2.3 by direct transitions. With only the radiative loss of a perfect absorber with that gap, a film's efficiency would be 4.9%.", "The remaining notes are on the crystal's structure and ground state.", "Learned potentials relaxed some other structures of this formula and put them higher, and DFT didn't calculate them, so one may still be lower."]}, "run_times": {"this_property": ["HSE06 single point with band energies (20 atoms, 32 k-points, bands at 1 k-point): 30 s on 16 vCPUs (AMD EPYC).", "r²SCAN single point with independent-particle optics, 2 runs (20 atoms, 72 k-points): 35 s (1 k-point for the optics, 68 empty bands) and 11 min (96 empty bands) on 4 vCPUs (AMD EPYC).", "Together these used 53 vCPU-minutes."]}}